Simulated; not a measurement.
{"formula": "Y7Fe2Te2", "space_group": "Imm2", "property": "Bader charges", "method": {"name": "r²SCAN, with Bader's analysis of the density", "program": "our DFT code", "known_error": "In our tests on over 100 crystals, our DFT code's and VASP's mean charges of an element differed by 0.01 e in the median, and by about 0.3 e at most, in perchlorates, where our DFT code's match a calculation with all the electrons."}, "notes": ["Sites are numbered by element in the order of the structure's list, and are given only where an element's atoms differ by 0.05 e or more.", "A Bader charge is not an oxidation state: in a salt it's usually smaller, and in an alloy it also counts how the atoms share the space.", "Our own script averages the atoms' charges, and gives any maximum of the density on a bond between two like atoms of a non-metal or metalloid to those atoms.", "Electrons between the atoms, as in an electride, count as an atom's unless the density has a maximum there.", "The values leave out spin–orbit coupling.", "The remaining notes are on the crystal's structure and ground state.", "r²SCAN can give a metal moments that are too large, or that the real one lacks, and can choose the wrong order."], "caution": "The crystal's structure or ground state is in some doubt; see the notes after the results.", "structure": {"cell": {"a": 4.012, "b": 15.768, "c": 9.49}, "sites": [["Y", "2a", 0, 0, 0], ["Y", "4d", 0, 0.1315, 0.4084], ["Y", "4d", 0, 0.3129, 0.6214], ["Y", "4d", 0, 0.3544, 0.2545], ["Fe", "4d", 0, 0.2359, 0.9252], ["Te", "2a", 0, 0, 0.6598], ["Te", "2b", 0, 0.5, 0.7571]], "relaxed_in": "r²SCAN", "starting_structure": "a calculated one from the Alexandria database"}, "values": {"mean_charges_e": {"Y": 1.21, "Fe": -2.58, "Te": -1.65}, "charges_of_unlike_sites_e": {"Y1": 1.17, "Y2": 1.32, "Y3": 1.03, "Y4": 1.3, "Te1": -1.6, "Te2": -1.7}, "mean_basin_volumes_Å3": {"Y": 20.9, "Fe": 36.6, "Te": 40.4}}, "ground_state": {"method": "r²SCAN", "program": "our DFT code", "energy_above_hull_meV_per_atom": 54, "magnetic_order": "antiferromagnetic", "kind_of_order_is_decided_in_this_method": false}, "notes_on_the_results": {"notes": ["The remaining notes are on the crystal's structure and ground state.", "The magnetic order is undecided, since the lowest states are too close to rank with confidence.", "Against the structure on which the magnetic orders were first compared, the lowest one's relaxation strains the crystal by up to 1.7% and shifts atoms by up to 0.05 Å."]}, "run_times": {"this_property": ["Our DFT code, r²SCAN single point with Bader charges (22 atoms, 160 k-points, spin-polarised): 7.0 min on 16 vCPUs (AMD EPYC)."]}}